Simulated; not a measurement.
{"formula": "Ba2Ag5In5", "space_group": "Pmmm", "property": "relaxed structure and formation energy", "method": {"name": "r²SCAN", "program": "dft", "known_error": "On alloys and other crystals with few anions or none in our tests, it missed measured formation enthalpies by 0.05 eV per atom and volumes by 1.5% on average. Its competing phases and elements may have used any of our builds. Put on one zero, their energies agreed within 0.13 meV per atom in nine of ten, but about one magnetic run in fifty ended in another state."}, "notes": ["A learned potential took the relaxation's first steps, and DFT finished it. No distortion of lower symmetry was looked for, except any that an order of spins or orbitals brings, so the crystal may be unstable against one.", "The hull is built from a list of measured and predicted phases of these elements, in the same method. Most of those were relaxed by a learned potential and then loosely by DFT, which in a few left the potential's cell as it was.", "In our tests the cohesive energies of 22 transition metals missed by 0.4 eV per atom on average, and a compound carries its elements' errors in proportion.", "The states at the Fermi level are averaged over about 0.1 eV.", "A label such as Ba1 counts that element's sites, in the structure's order.", "The formation energy is relative to bcc Ba, fcc Ag and tetragonal In."], "values": {"formation_energy_eV_per_atom": -0.271, "energy_above_hull_meV_per_atom": 89, "cohesive_energy_eV_per_atom": 2.81, "band_gap_eV": 0.0, "states_at_fermi_level_per_eV_per_atom": 0.46, "unenhanced_sommerfeld_coefficient_mJ_per_K2_per_mol_of_atoms": 1.09, "density_g_per_cm3": 7.54, "volume_Å3_per_atom": 25.46, "magnetic_order": "none", "dimensions_of_bonding": 3, "is_polar": false, "nearest_neighbours_Å": {"Ag–In": 2.88, "In–In": 3.06, "Ba–In": 3.45}, "neighbours": {"Ba1": "10 In (4 at 3.64, 2 at 3.66 and 4 at 3.81 Å), 8 Ag at 3.93 Å and 2 Ba at 4.62 Å", "Ba2": "6 In (2 at 3.45 and 4 at 3.53 Å) and 12 Ag (4 at 3.81 and 8 at 3.84 Å)", "Ag1": "4 In at 2.93 Å, 4 Ag at 3.06 Å and 4 Ba at 3.81 Å [icosahedron]", "Ag2": "5 In (2 at 2.88, 2 at 2.89 and 1 at 3.19 Å), 3 Ag (1 at 3.01 and 2 at 3.06 Å) and 4 Ba (2 at 3.84 and 2 at 3.93 Å) [icosahedron]", "In1": "4 In at 3.06 Å, 4 Ag at 3.19 Å and 4 Ba at 3.81 Å [distorted icosahedron]", "In2": "6 Ag (4 at 2.89 and 2 at 2.93 Å), 3 In (2 at 3.45 and 1 at 3.60 Å) and 3 Ba (2 at 3.53 and 1 at 3.66 Å)", "In3": "4 Ag at 2.88 Å, 4 In (2 at 3.06 and 2 at 3.45 Å) and 3 Ba (1 at 3.45 and 2 at 3.64 Å)"}, "lowest_mixture_of_other_formulas": [{"formula": "BaAgIn3", "space_group": "I4mm", "share_of_atoms": 0.417, "formation_energy_eV_per_atom": -0.47, "structure_is_from": "OQMD"}, {"formula": "Ag", "share_of_atoms": 0.333}, {"formula": "BaIn2", "space_group": "Imma", "share_of_atoms": 0.25, "formation_energy_eV_per_atom": -0.655, "structure_is_from": "the Materials Project"}], "energy_above_that_mixture_meV_per_atom": 89}, "structure": {"cell": {"a": 4.615, "b": 6.061, "c": 10.924}, "sites": [["Ba", "1a", 0, 0, 0], ["Ba", "1g", 0, 0.5, 0.5], ["Ag", "1d", 0.5, 0, 0.5], ["Ag", "4v", 0.5, 0.248, 0.2563], ["In", "1f", 0.5, 0.5, 0], ["In", "2q", 0, 0, 0.3351], ["In", "2r", 0, 0.5, 0.1838]], "relaxed_in": "r²SCAN", "before_relaxation": {"source": "a calculated one from the Alexandria database", "space_group": "Pmmm", "cell": {"a": 4.71, "b": 6.046, "c": 11.059}, "sites": [["Ba", "1a", 0, 0, 0], ["Ba", "1g", 0, 0.5, 0.5], ["Ag", "1d", 0.5, 0, 0.5], ["Ag", "4v", 0.5, 0.2508, 0.2585], ["In", "1f", 0.5, 0.5, 0], ["In", "2q", 0, 0, 0.3337], ["In", "2r", 0, 0.5, 0.1829]]}}, "notes_on_the_results": {"notes": ["Another structure of this formula, one built by analogy with a form of Ba₂Ag₅Al₅, in space group Amm2, lies 25 meV per atom below the crystal. That structure has a formation energy of −0.296 eV per atom and 26.2 Å³ per atom, and is listed with 12 atoms in its primitive cell. On its own mesh of k-points, that structure's gap is zero in r²SCAN.", "No lower state came from starting with parallel spins."]}, "run_times": {"relaxation_and_ground_state": ["The learned potential PET-MAD, first guess at the structure, which DFT may not use (12 atoms): 26 s on 4 vCPUs (Intel Xeon).", "r²SCAN single point, 4 runs (12 atoms): from 16 s (120 k-points, light settings) to 43 s (120 k-points, spin-polarised, light settings) on 4 vCPUs (Intel Xeon), summing to 2.2 min.", "r²SCAN single point (12 atoms, 288 k-points): 13 s on 16 vCPUs (Intel Xeon).", "r²SCAN relaxation, 2 runs (12 atoms): 16 s (126 k-points, 6 steps) and 18 s (288 k-points, 5 steps) on 16 vCPUs (Intel Xeon).", "r²SCAN single point with band energies (12 atoms, 150 k-points, bands at 165 k-points): 21 s on 16 vCPUs (Intel Xeon).", "Together these used 29 vCPU-minutes."]}}